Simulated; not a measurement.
{"formula": "Ag4AuF5", "space_group": "Immm", "property": "orbital make-up of the electronic states", "method": {"name": "r²SCAN, with Löwdin's projections of the states", "program": "our DFT code", "known_error": "In our tests on 61 crystals, our DFT code and VASP agreed within 0.05 eV on a centre and 1 point on a share nine times in ten, but another choice of orbitals often changes a share by 10 to 60% of itself, and typically moves a centre by 0.1 eV, or by 0.3 for an early metal's d and 0.7 for a metal's p."}, "notes": ["Our DFT code projects the states on free atoms' orbitals, made orthogonal by Löwdin's method, and our own script averages over energy, so counts and shares are approximate.", "A shell's centre is the mean energy of the middle 80% of its filled states, over all its element's atoms, and its marks are the means around their 10% and 90% points. Its count includes its share of the bonds, so a formally empty shell has one too.", "What a shell has below the lowest energy that is counted, as in the 2s bands of N, O and F, is left out, so its count can be short.", "Energies are from the Fermi level, and states are counted down to −12 eV. A shell may have gaps between its marks, so its centre is a mean and needn't be a level. Weight in a distant band can pull a mark far out, and the centre too.", "Densities of states are of both spins, and are converged to about 5%, except beside narrow peaks and in dips. Those at the Fermi level are averaged over about 0.1 eV, so beside a steep edge they take in its tail.", "The rest of the states lies in shells that aren't named, such as most elements' outer s, or in no orbital, as between the atoms. Most metals' empty p shells aren't projected on, so their neighbours' counts and shares take in part of that weight.", "These states are calculated without spin–orbit coupling, which would split Au 5d.", "The remaining notes are on the crystal's structure and ground state.", "Without a U, r²SCAN can turn an insulating oxide or halide with moments into a metal.", "r²SCAN can give a metal moments that are too large, or that the real one lacks, and can choose the wrong order."], "values": {"filled_shells": {"Ag 4d": {"electrons_per_atom": 9.7, "centre_eV": -2.4, "lower_mark_eV": -5.1, "upper_mark_eV": -0.8}, "Au 5d": {"electrons_per_atom": 9.8, "centre_eV": -3.04, "lower_mark_eV": -4.9, "upper_mark_eV": -1.3}, "F 2p": {"electrons_per_atom": 5.7, "centre_eV": -3.85, "lower_mark_eV": -5.5, "upper_mark_eV": -1.5}}, "states_at_the_fermi_level_per_eV_per_atom": 0.087, "mean_states_per_eV_per_atom_in_ranges_from_the_fermi_level": {"−1.5 to 0 eV": 1.03, "−0.3 to 0 eV": 0.31, "0 to 0.3 eV": 0.16, "0 to 1.5 eV": 0.12}, "shares_at_the_fermi_level_percent": {"Ag 4d": 50, "F 2p": 32, "Au 5d": 9, "the rest": 9}, "states_at_the_fermi_level_per_eV_per_atom_of_its_element": {"Ag 4d": 0.11, "Au 5d": 0.082, "F 2p": 0.056}}, "structure": {"cell": {"a": 3.292, "b": 7.385, "c": 12.842}, "sites": [["Ag", "4g", 0, 0.2199, 0], ["Ag", "4i", 0, 0, 0.2773], ["Au", "2c", 0.5, 0.5, 0], ["F", "2b", 0, 0.5, 0.5], ["F", "8l", 0, 0.2486, 0.162]], "relaxed_in": "r²SCAN", "starting_structure": "a calculated one from the Alexandria database"}, "ground_state": {"method": "r²SCAN", "program": "our DFT code", "energy_above_hull_meV_per_atom": 119, "magnetic_order": "antiferromagnetic"}, "notes_on_the_results": {"notes": ["Within 1.5 eV of the Fermi level the density of states, per eV and atom and averaged over about 0.1 eV, is highest (1.72) at −1.25 eV. Within 1.5 eV of the Fermi level it is lowest (0.050) at +1.40 eV."]}, "run_times": {"this_property": ["Our DFT code, r²SCAN single point with density of states (20 atoms, 6×6×6 k-mesh, 1,100-point k-mesh for the density of states, spin-polarised): 1.8 min on 16 vCPUs (AMD EPYC)."]}}